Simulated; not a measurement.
{"title": "Electromigration: the electrons' wind on dissolved Zr as it jumps into a vacancy of Au", "method": "Plane-wave PAW DFT, at 570 eV with a Fermi–Dirac smearing of 0.1 eV and no spin–orbit coupling, in a cell of 64 sites at the cold lattice. r²SCAN relaxed this named jump's ends, from shaken starts, and its path, by a nudged elastic band of five images, and searched its start and top for lower electronic states. Other routes through the crystal weren't searched here. On a spline through that band, and with no further relaxation, 11 images (half of them by symmetry) gave self-consistent Hamiltonians on 4×4×4 k-points, which the program projected on s, p and d orbitals on 2×2×2. The highest energy is that of a parabola through the top three. The wind is from our own script, and not from that program. It sets each Hamiltonian into the infinite crystal, solves for the scattered waves at the Fermi level (broadened by 0.06 eV) to all orders, fills them as a current would with one relaxation time for all, and sums their work on the atom and its yielding neighbours. Between images it interpolates the Hamiltonians by a cubic, and takes more points of that wherever the force peaks. PBEsol, RPBE and LAK take the same path, scaled to each one's own volume of the crystal, and start from the same spin state. This is a jump in the bulk, whereas atoms in a thin line mostly move along its boundaries and faces. LAK's energies aren't given.", "our tests": "From cells of 64 sites to ones of 108 or 125, r²SCAN's K changed by 1 to 11% for the own atoms of Al, Cu and Mo, by 9 µΩ·cm (over half of a value near zero) for Rh's, and by 40% for Ni in NiAl. From about 100 sites to twice as many, it changed by 7% for that jump and by 4% for one of Al in CuAl2. Twice as many images changed it by 2% or less for Mn in Cu and Nb in Al3Nb, by 3 and 12 µΩ·cm (17% and nearly all, of values near zero) for Ir in IrAl and Rh in RhSi, and by 6 to 48% for Co in Cu, Rh, Ir, W and Co2Si, whose electronic state seems to switch on the way. A band of 11 images changed it by at most 5% in five crooked jumps, and twice the broadening raised Mo's by 11%. On unrelaxed jumps in PBEsol, a rough second route through the program's own linear response gave the force at the top within about 15% in Cu and Al and 35% in Mo. The single relaxation time is untested, and matters most where electrons and holes nearly cancel.", "lab check": "This method missed its lab check. Against 14 firmly measured effective charges times resistivities, nearly all in noble or simple metals, the main method had the wrong sign in 1 (sodium, whose cold cell distorted), and erred by a factor of 1.7 on average, with a wrong sign counted as tenfold. Against 14 less certain ones it had the wrong sign in 4, and the factor was 3.3. In transition metals its sign was wrong in 3 of 4. Most measurements include the direct force, and laboratories differ severalfold. We found none for Ru, Mo, Rh, Ir, W or a compound.", "host": {"formula": "Au", "structure": "fcc", "space group": "Fm-3m (225)", "a, b and c in r²SCAN, Å": [4.124, 4.124, 4.124]}, "jump": {"sites": "from the Au site to another", "length, Å": 2.92, "in units of a, b and c": [0.0, 0.5, 0.5]}, "result": {"about": "K is the current's work over the whole jump, divided by the jump's length, the charge e and the current density. It's negative where the atom is pushed along the electrons' flow, towards the anode, and K over the metal's resistivity is the wind's part of this jump's effective charge Z*. The field's direct force isn't in it. An element's measured Z* combines all the jumps that carry it through the crystal, and a solute's also has the flow of vacancies around it.", "the wind's coefficient K, in µΩ·cm, for a current along the jump": {"r²SCAN": -344, "PBEsol": -302, "RPBE": -362, "LAK": -466}, "K with the Fermi level 0.05 eV lower and higher, in r²SCAN": [-318, -372], "direction": "As calculated, with the current along the jump, the wind pushes it along the electrons' flow in each method, and their range is 45% of their mean. This record's doubts may reach the sign too.", "the size of its mean force at 10 MA/cm², in r²SCAN, eV/µm": 0.34, "the highest energy over the start, with no current, eV": {"r²SCAN": 0.98, "PBEsol": 1.1, "RPBE": 0.96}, "rates": {"about": "The common logarithm of (kT/h) exp(−E/kT), per second, for this jump once the vacancy is there, with the highest energy as E. The prefactor is assumed, so it may be a power of ten or two off. In our tests, larger cells changed such barriers by up to 7%, or by up to about 2.5 powers of ten at 105 °C.", "105 °C": {"r²SCAN": -0.2, "PBEsol": -1.8, "RPBE": 0.1}, "400 °C": {"r²SCAN": 5.8, "PBEsol": 4.9, "RPBE": 6.0}}}, "along the path, in r²SCAN": {"the atom's progress along the jump at each image, Å": [0.06, 0.2, 0.43, 0.76, 1.11, 1.46, 1.8, 2.16, 2.49, 2.72, 2.86], "energy at each image, eV": [0.0, 0.06, 0.24, 0.56, 0.86, 0.98, 0.86, 0.56, 0.24, 0.06, 0.0], "K in each stretch between images, µΩ·cm": [-613, -492, -383, -285, -218, -218, -285, -383, -490, -613], "its nearest atoms in r²SCAN, Å": {"at the start": ["3 Au at 2.84", "1 Au at 2.85", "2 Au at 2.89", "2 Au at 2.92", "3 Au at 2.93"], "at the top": ["4 Au at 2.73", "2 Au at 3.03", "2 Au at 3.04"]}, "the whole defect's resistivity, µΩ·cm per at.%": {"by our script, with Ziman's formula, along the jump": {"at the start": 12.2, "at the middle image": 5.93}, "at the start, as a mean over directions": {"by that formula": 13.7, "by the program's own solver, in r²SCAN": 12.9}}}, "doubts": ["Some of these results are doubtful; see the notes after them."], "series": ["The electrons' wind on dissolved Zr in conductors for wiring", "The electrons' wind on atoms that jump 2.92 Å into a vacancy of Au"], "structures, in r²SCAN": {"crystal": {"primitive vectors, Å": [[0.0, 2.0622, 2.0622], [2.0622, 0.0, 2.0622], [2.0622, 2.0622, 0.0]], "atoms, Å": ["Au 0 0 0"], "supercell, in primitive vectors": [[4, 0, 0], [0, 4, 0], [0, 0, 4]]}, "the jump's two sites, Å": [[0.0, 0.0, 0.0], [0.0, 2.0622, 2.0622]], "the atom and its nearest at the start, from its first site": ["Zr -0.001 0.042 0.041", "Au -2.003 0.061 2.059", "Au 2.008 2.054 0.057", "Au -2.009 2.056 0.057", "Au 2.01 0.058 2.057", "Au -0.002 2.056 -2.031", "Au 0.001 -2.026 2.061", "Au 0 -2.023 -2.024", "Au 2.052 -2.039 0.01", "Au -2.053 -2.043 0.01", "Au -2.054 0.009 -2.046", "Au 2.052 0.008 -2.045", "Au 0.003 4.082 0.058", "Au 0.002 0.06 4.089", "Au -4.136 0.003 0.002", "Au 4.138 0.004 0.005", "Au -0.005 -4.14 0.007", "Au 0 0.006 -4.143"], "the atom and its nearest at the top, from its first site": ["Zr 0 1.031 1.031", "Au 2.286 2.086 -0.026", "Au -2.286 -0.024 2.088", "Au 2.287 -0.026 2.088", "Au -2.287 2.089 -0.025", "Au -0.004 -1.862 1.947", "Au 0.004 3.924 0.115", "Au -0.003 1.949 -1.87", "Au 0.003 0.113 3.932", "Au -2.03 4.026 2.046", "Au 2.03 -1.964 0.016", "Au -2.029 2.046 4.029", "Au 2.029 0.017 -1.966", "Au -2.034 -1.969 0.015", "Au 2.034 4.031 2.047", "Au -2.035 0.017 -1.97", "Au 2.035 2.045 4.032", "Au 0.001 4.06 4.062", "Au -0.001 -1.998 -2"]}, "notes_on_the_results": {"doubts": ["Even the cell's outer half moves by 0.07 Å (rms), so the strain fills the cell. "]}, "run_times": ["r²SCAN relaxation of the perfect crystal (1 atoms): 6 s on 8 vCPUs (AMD EPYC).", "r²SCAN relaxations and nudged elastic band in the DFT code (63 atoms): 5,283 s on 16 vCPUs (Intel Xeon).", "r²SCAN single points along a jump, with their models in local orbitals, in the DFT code (63 atoms): 1,086 s on 16 vCPUs (Intel Xeon 6975P-C).", "PBEsol stresses of the perfect crystal, for its volume, in the DFT code (1 atoms): 8 s on 8 vCPUs (AMD EPYC).", "PBEsol single points along a jump, with their models in local orbitals, in the DFT code (63 atoms): 512 s on 16 vCPUs (AMD EPYC).", "RPBE stresses of the perfect crystal, for its volume, in the DFT code (1 atoms): 7 s on 8 vCPUs (AMD EPYC).", "RPBE single points along a jump, with their models in local orbitals, in the DFT code (63 atoms): 833 s on 16 vCPUs (AMD EPYC).", "LAK stresses of the perfect crystal, for its volume, in the DFT code (1 atoms): 8 s on 8 vCPUs (AMD EPYC).", "LAK single points along a jump, with their models in local orbitals, in the DFT code (63 atoms): 1,624 s on 16 vCPUs (Intel Xeon Platinum 8488C).", "r²SCAN residual resistivity in the DFT code (63 atoms): 149 s on 16 vCPUs (Intel Xeon)."]}